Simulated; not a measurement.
{"formula": "LiAl(NH2)4", "space_group": "P2_1/c", "property": "point defect", "of": {"defect": "Tm on Li's site"}, "method": {"name": "r²SCAN+rVV10 supercell at one k-point, searched from several starting structures in PBEsol, corrected for its size, and set against HSE06's band edges, with the 4f electrons of Tm held in the core, as many as Tm³⁺ has", "program": "VASP 6.6.1, with our DFT code for the band edges and the permittivity, and pydefect 0.10.1 for the correction", "known_error": "This sort of defect wasn't checked systematically, but donors' levels deeper than 0.1 eV were 0.4 eV from measured ones on average, and anion vacancies' 0.6 eV; any level at which the 4f shell of Tm gains or loses an electron is missing, and so is any charge that needs one; formation energies were 0.5 eV off for Schottky and Frenkel pairs, nearly all in halides, and a like calculation of neutral oxygen vacancies was 0.8 eV off."}, "notes": ["Charges from +2 to 0 were calculated, in a supercell of 112 atoms whose images lie 10.1 Å apart. There, at one mean-value k-point, away from Γ, VASP relaxed eleven defect structures with PBEsol, and then, with r²SCAN+rVV10, the best at each charge that the defect held. A relaxation stops, often at its first step in the second functional, once it is predicted to gain under 4 meV more in the first or 8 meV in the second, and that gain is counted. One that runs out of steps may have up to 50 meV left. The size correction (after Kumagai and Oba) uses a static permittivity of 3.7 to 4.4 by axis.", "The remaining notes are on the crystal's structure and ground state.", "The gap in r²SCAN+rVV10 is typically 20 to 30% too narrow, by our tests."], "caution": "Some of these results are doubtful; see the notes after them.", "structure": {"cell": {"a": 7.173, "b": 7.07, "c": 11.601, "beta": 126.99}, "sites": [["Li", "4e", 0.1507, 0.0384, 0.3772], ["Al", "4e", 0.3631, 0.7373, 0.3569], ["N", "4e", 0.2063, 0.5404, 0.2252], ["N", "4e", 0.2578, 0.7409, 0.969], ["N", "4e", 0.2618, 0.5381, 0.75], ["N", "4e", 0.3113, 0.2382, 0.017], ["H", "4e", 0.1023, 0.6953, 0.4274], ["H", "4e", 0.1421, 0.5592, 0.6422], ["H", "4e", 0.2088, 0.5474, 0.1385], ["H", "4e", 0.2368, 0.2498, 0.5686], ["H", "4e", 0.2461, 0.115, 0.9605], ["H", "4e", 0.2525, 0.0942, 0.7633], ["H", "4e", 0.3657, 0.7203, 0.5742], ["H", "4e", 0.3913, 0.038, 0.2605]], "relaxed_in": "r²SCAN+rVV10", "starting_structure": "a calculated one from the Open Quantum Materials Database"}, "values": {"host_band_gap_eV": 5.01, "stable_charges": [2, 1, 0], "further_charges_may_be_stable": true, "transition_levels": [{"charges": "+2/+1", "above_valence_band_eV": 3.32, "below_conduction_band_eV": 1.69}, {"charges": "+1/0", "above_valence_band_eV": 4.72, "below_conduction_band_eV": 0.28}], "formation_energy_with_fermi_level_at_valence_band_top_eV": {"+2": -3.44, "+1": -0.12, "0": 4.6}, "formation_energy_with_fermi_level_in_mid_gap_eV": 1.56, "growth_for_these_energies": {"chemical_potentials_from_elements_at_0_K_eV": {"Tm": -3.42, "Li": -1.01}, "in_equilibrium_with": ["N₂ gas at 1000 K and 1 bar", "solid AlN from the Materials Project", "solid LiNH₂ from the Materials Project", "solid TmN from the Materials Project"]}, "unpaired_electrons_outside_4f_shells": {"+2": 0, "+1": 1, "0": 0}, "capture_of_a_carrier": {"charge_before": 1, "captures": "hole", "zero_phonon_line_eV": 3.32, "relaxation_energy_eV": 0.75, "mean_phonon_energy_meV": 88, "huang_rhys_factor": null, "classical_barrier_to_nonradiative_capture_eV": 2.21, "emission_peak_if_radiative_eV": 2.57, "emission_width_at_300_K_eV": 0.62}}, "ground_state": {"method": "r²SCAN+rVV10", "program": "our DFT code", "energy_above_hull_meV_per_atom": 0, "magnetic_order": "none"}, "notes_on_the_results": {"notes": ["Aligned by the mean electrostatic potential, HSE06's valence-band top lies 0.69 eV below r²SCAN+rVV10's, and its conduction-band bottom 0.38 eV above r²SCAN+rVV10's, whose gap is 3.94 eV with the supercell's settings. Unless it is said below, a deep level stays put while those edges move, so its depth changes by that edge's shift.", "At a charge of +2, it has 5 N at 2.26 to 2.39 Å and 1 H at 2.74 Å, where Li had 4 N at 2.05 to 2.15 Å and 3 H at 2.43 to 2.50 Å (of which 2 H are now 2.89 Å away), and lies 0.5 Å off the site, and 5 H atoms have moved 0.8 to 1.0 Å off their sites. At a charge of +1, with one unpaired electron and 63% of the atoms' spin on one Tm, it has 5 N at 2.32 to 2.43 Å and 3 H at 2.74 to 2.78 Å, where Li had 4 N at 2.05 to 2.15 Å and 5 H at 2.43 to 2.76 Å (of which 3 H are now 2.86 to 3.02 Å away), and lies 0.7 Å off the site, and 5 H atoms have moved 0.7 to 0.9 Å off their sites. At a charge of 0, it has 4 N at 2.24 to 2.40 Å and 1 H at 2.68 Å, where Li had 4 N at 2.05 to 2.15 Å and 4 H at 2.43 to 2.78 Å (of which 3 H are now 2.76 to 2.84 Å away), and lies 0.3 Å off the site.", "By these energies the crystal can't form from H₂ and N₂ at 1000 K and 1 bar (−0.71 eV for H and −1.03 eV for N), so the growth that needs the least of those gases is taken, whether or not it is the best.", "At a charge of +1 the defect can capture a hole from the valence-band top, which frees 3.32 eV. The atoms then move, by 4.2 amu^½ Å in mass-weighted distance, and give 0.75 eV to phonons, so the emission peaks at 2.57 eV. Of that relaxation, 0.24 eV is the correction for the cell's size, mostly for the ions' polarisation beyond it. The motion and its forces are only those within the cell. By the forces that set off that motion, the phonons' mean energy is 88 meV, and so the Huang–Rhys factor is 8.5. That makes the band 0.60 eV wide at half its height in the cold, and 0.62 eV at 300 K. The two states' parabolas cross 2.2 eV up, which is the classical barrier to capture without light. Any error in HSE06's gap passes into these energies. Stiff modes rule the phonons' mean energy, and far softer ones the atoms' motion, so that Huang–Rhys factor can't be trusted. This isn't the light of a transition within Tm's own d or f shells, which wasn't calculated. The hole is taken from its band's edge, though by this method it first traps itself in this crystal, by 0.99 eV, which would lower the zero-phonon line by as much. In our tests in GaN, this method's emission peaks were 0.15 to 0.9 eV too low.", "The 4f electrons of Tm are held in the core, so any band edge, level or trapping that they would bring is left out. No run was made at a negative charge, since the search stops where PBEsol shows no level of the defect's own for more electrons, so such a state isn't ruled out.", "With the Fermi level less than 1.72 eV above the valence-band top its energy is below zero, so it would form until it had pushed the Fermi level back.", "The size correction reaches 2.1 eV, so the energy at a charge of +2 is less sure. Only the nearest neighbours are listed, so longer bonds may be left out. HSE06 often makes so wide a gap too narrow, by a few tenths of an eV or, in the widest, by over 2 eV, so levels may lie further from one edge or both than is given, and one just inside the true gap may be missed. The edges' error also passes into the formation energies of charged states, and of those with a shallow or localised carrier.", "The remaining notes are on the crystal's structure and ground state.", "Learned potentials relaxed some other structures of this formula and put them higher, and DFT didn't calculate them, so one may still be lower."]}, "run_times": {"this_property": ["Our DFT code, r²SCAN single point, 2 runs (56 atoms): 7 s (96 k-points) and 12 s (24 k-points) on 16 vCPUs.", "Our DFT code, r²SCAN single point with band energies, 3 runs (56 atoms): from 5 s (24 k-points, bands at 5 k-points) to 14 s (48 k-points, bands at 4 k-points) on 16 vCPUs, summing to 28 s.", "Our DFT code, HSE06 single point (56 atoms, 12 k-points): 1.9 min on 16 vCPUs (Intel Xeon).", "Our DFT code, r²SCAN DFPT Γ-point phonons, permittivity and Born charges with their ground state (56 atoms, 24 k-points, further k-points of its own for the field's response): 1.9 min on 16 vCPUs (Intel Xeon).", "pydefect, finite-size charge corrections, 14 runs: 2 to 3 s each on 4 vCPUs (AMD EPYC), summing to 33 s.", "Its runs, timed or not, include those on the perfect crystal, and any on an element, but not those behind its hull of competing phases."]}}